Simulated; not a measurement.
{"formula": "Ba2MgAl3Ge4", "space_group": "P-4m2", "property": "Bader charges", "method": {"name": "r²SCAN, with Bader's analysis of the density", "program": "our DFT code", "known_error": "In our tests on over 100 crystals, our DFT code's and VASP's mean charges of an element differed by 0.01 e in the median, and by about 0.3 e at most, in perchlorates, where our DFT code's match a calculation with all the electrons."}, "notes": ["Sites are numbered by element in the order of the structure's list, and are given only where an element's atoms differ by 0.05 e or more.", "A Bader charge is not an oxidation state: in a salt it's usually smaller, and in an alloy it also counts how the atoms share the space.", "Our own script averages the atoms' charges, and gives any maximum of the density on a bond between two like atoms of a non-metal or metalloid to those atoms.", "Electrons between the atoms, as in an electride, count as an atom's unless the density has a maximum there."], "structure": {"cell": {"a": 4.772, "c": 10.265}, "sites": [["Ba", "2g", 0, 0.5, 0.2611], ["Mg", "1a", 0, 0, 0], ["Al", "1b", 0.5, 0.5, 0], ["Al", "2g", 0, 0.5, 0.6129], ["Ge", "1c", 0.5, 0.5, 0.5], ["Ge", "1d", 0, 0, 0.5], ["Ge", "2g", 0, 0.5, 0.8674]], "relaxed_in": "r²SCAN", "starting_structure": "a calculated one from the Alexandria database"}, "values": {"mean_charges_e": {"Ba": 1.22, "Mg": 1.49, "Al": 1.22, "Ge": -1.9}, "charges_of_unlike_sites_e": {"Al1": 0.86, "Al2": 1.39, "Ge1": -1.59, "Ge2": -1.6, "Ge3": -2.2}, "mean_basin_volumes_Å3": {"Ba": 26.5, "Mg": 7.5, "Al": 13.0, "Ge": 33.6}}, "ground_state": {"method": "r²SCAN", "program": "our DFT code", "energy_above_hull_meV_per_atom": 73, "magnetic_order": "none"}, "run_times": {"this_property": ["Our DFT code, r²SCAN single point with Bader charges (10 atoms, 384 k-points): 37 s on 4 vCPUs (AMD EPYC)."]}}